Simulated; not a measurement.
{"formula": "LaFe4Sb12", "space_group": "Im-3", "property": "sound speeds, the Debye temperature, and rough estimates of the thermal conductivity", "method": {"name": "Christoffel's equation for sound, starting from the crystal as relaxed in vdW-DF-cx", "program": "VASP 6.6.1", "in_general": "The elastic constants, from strained cells in the ground state's own method, give the speeds and the Debye temperature. Cahill's model gives the conductivity of a glass, and Slack's formula a rough one for the crystal, with no scattering calculated and the anharmonicity guessed from Poisson's ratio. In our test on 51 measured crystals, with r²SCAN's elastic constants, Slack's was typically off by a factor of 2.6, either way. The ground state's own program gives the stresses. Our own scripts fit the elastic constants to them, and apply the published formulas."}, "values": {"longitudinal_sound_speed_of_a_polycrystal_in_km/s": null, "shear_sound_speed_of_a_polycrystal_in_km/s": null, "Debye_mean_of_the_sound_speeds_in_km/s": null, "highest_sound_speed_in_any_direction_in_km/s": null, "lowest_sound_speed_in_any_direction_in_km/s": null, "acoustic_impedance_of_a_polycrystal_in_MRayl": null, "Debye_temperature_from_the_elastic_constants_in_K": null, "least_lattice_thermal_conductivity_at_300_K_by_Cahill's_model_in_W/(m_K)": null, "lattice_thermal_conductivity_at_300_K_by_Slack's_formula_in_W/(m_K)": null}, "structure": {"cell": {"a": 9.082}, "sites": [["La", "2a", 0, 0, 0], ["Fe", "8c", 0.25, 0.25, 0.25], ["Sb", "24g", 0, 0.163, 0.3354]], "relaxed_in": "vdW-DF-cx", "starting_structure": "a calculated one from the Materials Project"}, "notes_on_the_results": {"notes": ["Sound, from the elastic constants by VASP's vdW-DF-cx: not settled. A strained cell lies 0.8 meV per atom higher than it would if its stress were linear in the strain, so the stresses give no reliable elastic constants. That can happen where a strain lets an open shell's orbitals or spins settle into another state, or where the crystal is near an instability."]}, "run_times": {"this_calculation": ["The learned potential PET-OMat, finite-difference Hessian to precondition DFT's relaxation, 4 runs (17 atoms): 12 to 23 s each on 4 vCPUs (AMD EPYC), summing to 70 s.", "VASP, vdW-DF-cx relaxation in a fixed cell for the elastic constants, 4 runs (17 atoms, 8×8×8 k-mesh, spin-polarised): from 21 min (2 steps) to 5.4 h (3 steps) on 32 vCPUs, summing to 12 h.", "Together these used 400 vCPU-hours."]}}